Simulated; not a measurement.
{"formula": "K3Bi", "space_group": "Fm-3m", "property": "spin–orbit splittings at the band edges", "method": {"name": "r²SCAN with spin–orbit coupling", "program": "dft", "known_error": "In our tests on 11 semiconductors with no atom heavier than tellurium, r²SCAN's split-off energies were typically 5% under the measured ones (in Carrier and Wei, arXiv:cond-mat/0403409), while its gaps are usually too narrow, and its spin splittings have had only one test against measurement (Sakano et al., arXiv:1205.3005)."}, "notes": ["The bands, and so the gap, were made self-consistent with spin–orbit coupling, with no atom moved.", "The crystal has an inversion, which with time reversal keeps every level twofold, so no band's spins are split.", "The remaining notes are on the crystal's structure and ground state.", "The ground state's two gaps alone don't show whether spin–orbit coupling has inverted the bands.", "Without spin–orbit coupling, the gap in r²SCAN+rVV10 of a compound of Pb, Bi or Po can be far wider than the real one, as it is in PbTe and Bi₂Te₃.", "With spin–orbit coupling a gap in r²SCAN+rVV10 is usually too narrow, unless the bands are inverted, so it needn't be nearer the real one than the gap without."], "caution": "Some of these results are doubtful; see the notes after them.", "values": {"r²SCAN_gap_without_the_coupling_eV": 0.82, "r²SCAN_gap_with_the_coupling_eV": 0.42, "valence_top_at": "Γ", "conduction_bottom_at": "Γ", "valence_split_off_energy_eV": 1.45, "valence_spin_splitting_meV": 0, "valence_spin_splitting_coefficient_α_eV_Å": 0, "conduction_spin_splitting_meV": 0, "conduction_spin_splitting_coefficient_α_eV_Å": 0}, "structure": {"cell": {"a": 8.528}, "sites": [["K", "4a", 0, 0, 0], ["K", "8c", 0.25, 0.25, 0.25], ["Bi", "4b", 0.5, 0.5, 0.5]], "relaxed_in": "r²SCAN+rVV10", "starting_structure": "a calculated one from the Materials Project"}, "ground_state": {"method": "r²SCAN+rVV10", "program": "dft", "energy_above_hull_meV_per_atom": 0, "magnetic_order": "none"}, "notes_on_the_results": {"notes": ["In so narrow a gap the coupling may have inverted the bands, which this calculation doesn't check.", "Without the coupling, the valence edge at Γ is a threefold level. With it, the edge there is fourfold, counting spins, and a twofold level lies 1.45 eV lower, which is the split-off energy.", "Without the coupling, the conduction edge isn't a threefold level that lies clear of the other bands, so it gets no split-off energy."]}, "run_times": {"this_property": ["r²SCAN single point (4 atoms, 4×4×4 k-mesh): 3 s on 4 vCPUs (Intel Xeon 6975P-C).", "r²SCAN single point (4 atoms, 6×6×6 k-mesh): 6 s on 4 vCPUs (AMD EPYC).", "r²SCAN single point with band energies, 2 runs (4 atoms, 5×5×5 k-mesh): 6 s (bands at 2 k-points) and 8 s (bands at 47 k-points) on 4 vCPUs (AMD EPYC).", "r²SCAN+SOC single point with band energies (4 atoms, 5×5×5 k-mesh, with a search for the band edges over many further k-points): 6 s on 16 vCPUs (AMD EPYC).", "Together these used 3.1 vCPU-minutes."]}}